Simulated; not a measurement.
{"formula": "Sc4Ni2Cu3", "space_group": "P-3m1", "property": "plasma frequency and Fermi velocity", "method": {"name": "r²SCAN", "program": "The DFT code and BoltzTraP2 26.3.1", "known_error": "In our tests on 28 metals, its plasma frequencies missed the measured ones by 13% in the median and were mostly too high, most of all in the magnets Fe and FeSn, at 1.7 and 2.6 times the measured."}, "notes": ["BoltzTraP2 interpolated the bands from 1168 irreducible k-points. The sums over the Fermi surface are at 300 K, without spin–orbit coupling. The plasma frequency is Drude's, unscreened. All electrons are taken to have one mean free path λ, which isn't calculated. Correlations that make electrons heavier are left out."], "values": {"plasma_frequency_eV": 3.6, "rms_fermi_velocity_1e5_m_per_s": 3.54, "resistivity_times_mean_free_path_1e-16_ohm_m2": 14.7, "lowest_plasma_frequency_eV": 3.22, "highest_plasma_frequency_eV": 3.77, "resistivity_times_mean_free_path_along_best_axis_1e-16_ohm_m2": 13.4, "resistivity_times_mean_free_path_along_worst_axis_1e-16_ohm_m2": 18.2}, "structure": {"cell": {"a": 4.364, "c": 8.62}, "sites": [["Sc", "2c", 0, 0, 0.3313], ["Sc", "2d", "1/3", "2/3", 0.1154], ["Ni", "2d", "1/3", "2/3", 0.8079], ["Cu", "1a", 0, 0, 0], ["Cu", "2d", "1/3", "2/3", 0.5079]], "relaxed_in": "r²SCAN", "starting_structure": "a calculated one from the Alexandria database"}, "ground_state": {"method": "r²SCAN", "program": "dft", "energy_above_hull_meV_per_atom": 66, "magnetic_order": "none"}, "notes_on_the_results": {"notes": ["The plasma frequency is 3.77 eV in the ab plane and 3.22 along c, with a root mean square of 3.60. On their own k-mesh, these sums have 0.62 states per eV and atom at the Fermi level.", "The resistivity times λ is 13.4 × 10⁻¹⁶ Ω m² in the ab plane and 18.2 along c, with a harmonic mean of 14.7."]}, "run_times": {"this_property": ["r²SCAN single point with band energies (9 atoms, 405 k-points, bands at 69 k-points): 18 s on 4 vCPUs (AMD EPYC).", "r²SCAN single point with band energies, 6 runs (9 atoms, 405 k-points): from 11 s (bands at 192 k-points) to 23 s (bands at 1,168 k-points) on 16 vCPUs (AMD EPYC), summing to 88 s.", "BoltzTraP2, band interpolation and Boltzmann transport, 4 runs (9 atoms, 5 bands): from 4 s (69 irreducible k-points) to 14 s (1,168 irreducible k-points) on 4 vCPUs (AMD EPYC), summing to 28 s.", "Together these used 27 vCPU-minutes."]}}